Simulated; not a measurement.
{"formula": "Pb2ZrTiO6", "space_group": "R3m", "property": "point defect", "of": {"defect": "Mo on Ti's site"}, "method": {"name": "HSE06 supercell at one k-point, with the atoms relaxed from where r²SCAN left them after a search in PBEsol, and corrected for its size, with r²SCAN's changes of energy in a larger supercell of 130 atoms", "program": "VASP 6.6.1, with our DFT code for the band gap and the permittivities, and pydefect 0.10.1 for the correction", "known_error": "Twelve levels of V to Ni in five semiconductors, none an oxide or halide, lay 0.2 eV too near the valence band on average and up to 0.75; those tests had no larger supercell, no relaxation in the hybrid and no 4d or 5d guest. This method failed a later check on impurities of many sorts, though it would have passed without the cases in Ge. It missed 11 of 52 measured levels, and we allowed at most a fifth. With each missed one put at a band edge, it was off by 17% of the gap on average, and a guess of mid-gap by 24%. That leaves out 54 more, which it hadn't settled or hadn't been run for. Of the 33 in hosts other than Ge it missed 2, and was off by 9%, against that guess's 24%."}, "notes": ["Charges from +2 to −4 were calculated, in a supercell of 60 atoms whose images lie 10.0 Å apart. There, at one mean-value k-point, away from Γ, VASP relaxed 43 defect structures with PBEsol, and then, with r²SCAN, the best at each charge that the defect held. A relaxation stops, often at its first step in the second functional, once it is predicted to gain under 4 meV more in the first or 8 meV in the second, and that gain is counted. One that runs out of steps may have up to 50 meV left. The size correction (after Kumagai and Oba) uses a static permittivity of 30 to 171 by axis.", "Where Mo has a partly filled d or f shell, its levels are less sure, since its starting structures and spins come from semilocal functionals, and a hybrid too can misplace such a shell.", "Each charge's spin was chosen at a k-point that splits degenerate levels, and in PBEsol unless another came close there, so a higher one may be the true one. Only the nearest neighbours are listed, so longer bonds may be left out.", "The remaining notes are on the crystal's structure and ground state.", "In a wide-gap oxide of Ti, V, Nb, Ta, Mo or W, the gap in r²SCAN is typically 0 to 15% below the measured edge of absorption, by our tests."], "caution": "Some of these results are doubtful; see the notes after them.", "values": {"host_band_gap_eV": 3.9, "stable_charges": [2, 1, 0, -1, -2], "transition_levels": [{"charges": "+2/+1", "above_valence_band_eV": 2.16, "below_conduction_band_eV": 1.75}, {"charges": "+1/0", "above_valence_band_eV": 2.53, "below_conduction_band_eV": 1.37}, {"charges": "0/-1", "above_valence_band_eV": 2.7, "below_conduction_band_eV": 1.2}, {"charges": "-1/-2", "above_valence_band_eV": 3.08, "below_conduction_band_eV": 0.82}], "capture_of_a_carrier": {"charge_before": 1, "captures": "hole", "zero_phonon_line_eV": 2.16, "relaxation_energy_eV": 1.0, "mean_phonon_energy_meV": 79, "huang_rhys_factor": null, "classical_barrier_to_nonradiative_capture_eV": 0.34, "emission_peak_if_radiative_eV": 1.16, "emission_width_at_300_K_eV": 0.69}}, "structure": {"cell": {"a": 5.735, "c": 14.245}, "sites": [["Pb", "3a", 0, 0, 0], ["Pb", "3a", 0, 0, 0.4975], ["Zr", "3a", 0, 0, 0.7296], ["Ti", "3a", 0, 0, 0.2297], ["O", "9b", 0.1667, 0.8333, 0.2936], ["O", "9b", 0.1768, 0.8232, 0.7987]], "relaxed_in": "r²SCAN", "starting_structure": "a calculated one from the Materials Project"}, "ground_state": {"method": "r²SCAN", "program": "our DFT code", "energy_above_hull_meV_per_atom": 31, "magnetic_order": "none"}, "notes_on_the_results": {"notes": ["VASP then relaxed the perfect cell and seven of the defect's structures in HSE06, on the same lattice. The perfect cell's atoms moved by up to 0.03 Å, which gained 0.04 eV, and the defect's structures were given the same moves beforehand. The valence-band top is the perfect cell's highest level, moved by r²SCAN's step from its k-point to the true top. The gap of 3.90 eV is HSE06's by our DFT code on r²SCAN's structure, plus the 0.02 eV by which relaxing widened it at the cell's k-point. These values leave out spin–orbit coupling, which narrows the ground state's gap by 0.04 eV.", "With r²SCAN, VASP also relaxed the states that are stable or nearly so in a larger supercell, of 130 atoms whose images lie 12.8 Å apart, and corrected them likewise. That changed their energies by +0.01 eV at +2, +0.02 eV at +1, 0.00 eV at 0 and −0.07 eV at −1. HSE06 wasn't run in that cell, and its energies at those charges are given the same changes.", "As the Fermi level rises through the gap, the defect's charge goes from +2 to +1, then 0, then −1, then −2. (+2/+1) lies 2.16 eV above the valence-band top and 1.75 eV below the conduction-band bottom. (+1/0) lies 2.53 eV above the valence-band top and 1.37 eV below the conduction-band bottom. (0/−1) lies 2.70 eV above the valence-band top and 1.20 eV below the conduction-band bottom. (−1/−2) lies 3.08 eV above the valence-band top and 0.82 eV below the conduction-band bottom.", "Counting from the valence-band top, the study from r²SCAN's energies, in HSE06's gap of 3.88 eV on r²SCAN's structure, has (+2/+1) at 2.36 eV; (+1/0) at 2.63 eV; (0/−1) at 2.81 eV.", "At a charge of +2, it has 6 O at 1.81 to 2.03 Å, where Ti had 6 O at 1.88 to 2.10 Å. At a charge of +1, with one unpaired electron and 82% of the atoms' spin on one Mo, it has 6 O at 1.78 to 2.06 Å, where Ti had 6 O at 1.88 to 2.10 Å. At a charge of 0, with two unpaired electrons and 90% of the atoms' spin on one Mo, it has 6 O at 1.95 to 2.07 Å, where Ti had 6 O at 1.88 to 2.10 Å. At a charge of −1, with three unpaired electrons and 91% of the atoms' spin on one Mo, it has 6 O at 2.08 Å, where Ti had 6 O at 1.88 to 2.10 Å. At a charge of −2, with four unpaired electrons and 68% of the atoms' spin on one Mo, it has 6 O at 2.08 Å, where Ti had 6 O at 1.88 to 2.10 Å.", "The defect's own relaxation in HSE06 gained 0.04 eV at +2, 0.04 eV at +1, 0.03 eV at 0, 0.11 eV at −1, 0.56 eV at −2 and 0.57 eV at −4.", "At a charge of +1 the defect can capture a hole from the valence-band top, which frees 2.16 eV. The atoms then move, by 5.2 amu^½ Å in mass-weighted distance, and give 1.00 eV to phonons, so the emission peaks at 1.16 eV. Of that relaxation, 0.36 eV is the correction for the cell's size, mostly for the ions' polarisation beyond it. The motion and its forces are only those within the cell. By the forces that set off that motion, the phonons' mean energy is 79 meV, and so the Huang–Rhys factor is 13. That makes the band 0.66 eV wide at half its height in the cold, and 0.69 eV at 300 K. The two states' parabolas cross 0.34 eV up, which is the classical barrier to capture without light. Any error in HSE06's gap passes into these energies. Stiff modes rule the phonons' mean energy, and far softer ones the atoms' motion, so that Huang–Rhys factor can't be trusted. This isn't the light of a transition within Mo's own d or f shells, which wasn't calculated. In our one test, HSE06 put the emission of C in GaN 0.6 eV too low.", "The charge 0 is stable by only 0.09 eV, which is within this method's error, so it may not be stable at all. In the study in r²SCAN, the last electron at a charge of −2 is bound hardly more deeply, if at all, than one that traps itself in the perfect crystal, which gains 0.39 eV with its self-interaction avoided. So it may belong or pass to the host, and that charge may not be stable. In such a compound of Pb and Ti, HSE06's gap may be too wide as well as too narrow, and the levels' depths err with it.", "The functionals r²SCAN, HSE06 and DD-RSH-CAM agree that this defect can turn positive (a donor level) or negative (an acceptor level), but not on its charges: in r²SCAN it is stable at a charge of +2, +1, 0 and −1; in HSE06 and DD-RSH-CAM at +2, +1, 0, −1 and −2. A level counts here however deep it is, and needn't dope the crystal. Of the levels that can be compared, (−1/−2) differs most: HSE06 and DD-RSH-CAM put it 79% and 64% of the way up their gaps, and differ by 15% of the gap. These results aren't independent: each hybrid starts from r²SCAN's structures and spins and tries no other charge, and r²SCAN takes HSE06's band edges.", "The remaining notes are on the crystal's structure and ground state.", "Another structure of this formula, one from the Materials Project in space group P4mm, lies 10 meV per atom below the crystal."]}, "run_times": {"this_property": ["Our DFT code, r²SCAN single point (10 atoms, 4×4×4 k-mesh): 6 s on 4 vCPUs (AMD EPYC).", "Our DFT code, HSE06 single point with band energies (10 atoms, 50 k-points, bands at 3 k-points): 34 s on 16 vCPUs (AMD EPYC).", "Our DFT code, r²SCAN single point with band energies (10 atoms, 5×5×5 k-mesh, bands at 4 k-points): 7 s on 4 vCPUs (AMD EPYC).", "Our DFT code, r²SCAN DFPT Γ-point phonons, permittivity and Born charges with their ground state (10 atoms, 4×4×4 k-mesh, further k-points of its own for the field's response): 17 s on 16 vCPUs (AMD EPYC).", "Our DFT code, r²SCAN DFPT Γ-point phonons with their ground state (10 atoms, 320 k-points): 36 s on 16 vCPUs (AMD EPYC).", "pydefect, finite-size charge corrections, 52 runs: 2 to 3 s each on 4 vCPUs, summing to 2.2 min.", "Its runs, timed or not, include those on the perfect crystal, and the semilocal search for the defect's structures."]}}